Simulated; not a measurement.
{"formula": "KNaBeBr4", "space_group": "P2_1/m", "property": "spin–orbit splittings at the band edges", "method": {"name": "r²SCAN with spin–orbit coupling", "program": "dft", "known_error": "In our tests on 11 semiconductors with no atom heavier than tellurium, r²SCAN's split-off energies were typically 5% under the measured ones (in Carrier and Wei, arXiv:cond-mat/0403409), while its gaps are usually too narrow, and its spin splittings have had only one test against measurement (Sakano et al., arXiv:1205.3005)."}, "notes": ["The bands, and so the gap, were made self-consistent with spin–orbit coupling, with no atom moved.", "The crystal has an inversion, which with time reversal keeps every level twofold, so no band's spins are split.", "The remaining notes are on the crystal's structure and ground state.", "The gap of a halide in r²SCAN+rVV10 is typically 25 to 35% too narrow, by our tests."], "structure": {"cell": {"a": 6.712, "b": 7.104, "c": 8.586, "beta": 108.2}, "sites": [["K", "2e", 0.2351, 0.25, 0.4333], ["Na", "2e", 0.2738, 0.25, 0.9474], ["Be", "2e", 0.7139, 0.25, 0.8135], ["Br", "2e", 0.9013, 0.25, 0.6439], ["Br", "2e", 0.9117, 0.25, 0.0673], ["Br", "4f", 0.4958, 0.5052, 0.2346]], "relaxed_in": "r²SCAN+rVV10", "starting_structure": "a calculated one from the Alexandria database"}, "values": {"r²SCAN_gap_without_the_coupling_eV": 5.17, "r²SCAN_gap_with_the_coupling_eV": 5.09, "valence_top_at": "Γ", "conduction_bottom_at": "Γ", "valence_spin_splitting_meV": 0, "valence_spin_splitting_coefficient_α_eV_Å": 0, "conduction_spin_splitting_meV": 0, "conduction_spin_splitting_coefficient_α_eV_Å": 0}, "ground_state": {"method": "r²SCAN+rVV10", "program": "dft", "energy_above_hull_meV_per_atom": 3, "magnetic_order": "none"}, "notes_on_the_results": {"notes": ["Without the coupling, neither edge is a threefold level that lies clear of the other bands, so no split-off energy is given."]}, "run_times": {"this_property": ["r²SCAN single point, 2 runs (14 atoms): 8 s (24 k-points) and 13 s (96 k-points) on 4 vCPUs.", "r²SCAN single point with band energies (14 atoms, 24 k-points, bands at 84 k-points): 13 s on 16 vCPUs (Intel Xeon).", "r²SCAN single point with band energies (14 atoms, 24 k-points, bands at 15 k-points): 8 s on 4 vCPUs (AMD EPYC).", "r²SCAN+SOC single point with band energies (14 atoms, 24 k-points, with a search for the band edges over many further k-points): 16 s on 16 vCPUs (Intel Xeon).", "Together these used 9.7 vCPU-minutes."]}}